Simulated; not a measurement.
{"formula": "V4AlSn", "space_group": "Cmmm", "property": "plasma frequency and Fermi velocity", "method": {"name": "r²SCAN", "program": "The DFT code and BoltzTraP2 26.3.1", "known_error": "In our tests on 28 metals, its plasma frequencies missed the measured ones by 13% in the median and were mostly too high, most of all in the magnets Fe and FeSn, at 1.7 and 2.6 times the measured."}, "notes": ["BoltzTraP2 interpolated the bands from 959 irreducible k-points. The sums over the Fermi surface are at 300 K, without spin–orbit coupling. The plasma frequency is Drude's, unscreened. All electrons are taken to have one mean free path λ, which isn't calculated. Correlations that make electrons heavier are left out.", "These are the figures of the magnetic order that is given, and can change much with that order.", "The remaining notes are on the crystal's structure and ground state.", "r²SCAN can give a metal moments that are too large, or that the real one lacks, and can choose the wrong order."], "structure": {"cell": {"a": 4.575, "b": 8.813, "c": 4.556}, "sites": [["V", "4i", 0, 0.3157, 0], ["V", "4j", 0, 0.178, 0.5], ["Al", "2a", 0, 0, 0], ["Sn", "2c", 0.5, 0, 0.5]], "relaxed_in": "r²SCAN", "starting_structure": "a calculated one from the Alexandria database"}, "values": {"plasma_frequency_eV": 2.09, "rms_fermi_velocity_1e5_m_per_s": 1.72, "resistivity_times_mean_free_path_1e-16_ohm_m2": 20.8, "lowest_plasma_frequency_eV": 0.69, "highest_plasma_frequency_eV": 2.6, "resistivity_times_mean_free_path_along_best_axis_1e-16_ohm_m2": 14.1, "resistivity_times_mean_free_path_along_worst_axis_1e-16_ohm_m2": 143}, "ground_state": {"method": "r²SCAN", "program": "dft", "energy_above_hull_meV_per_atom": 38, "magnetic_order": "antiferromagnetic"}, "notes_on_the_results": {"notes": ["The plasma frequency is 2.60 eV along c, 2.42 along a and 0.69 along b, with a root mean square of 2.09. On their own k-mesh, these sums have 0.86 states per eV and atom at the Fermi level.", "The resistivity times λ is 14.1 × 10⁻¹⁶ Ω m² along c, 15.2 along a and 143 along b, with a harmonic mean of 20.8."]}, "run_times": {"this_property": ["r²SCAN single point with band energies, 2 runs (6 atoms, 972 k-points, spin-polarised): 17 s (bands at 150 k-points) and 22 s (bands at 372 k-points) on 16 vCPUs (AMD EPYC).", "BoltzTraP2, band interpolation and Boltzmann transport, 3 runs (6 atoms, 10 bands): from 5 s (150 irreducible k-points) to 11 s (959 irreducible k-points) on 4 vCPUs (AMD EPYC), summing to 21 s.", "r²SCAN single point with band energies, 3 runs (6 atoms, 972 k-points, spin-polarised): from 26 s (bands at 320 k-points) to 36 s (bands at 959 k-points) on 16 vCPUs (AMD EPYC), summing to 91 s.", "Together these used 36 vCPU-minutes."]}}